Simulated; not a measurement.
{"what": "Modifying a surface, as before an etch: OH replaced by Cl, on α-quartz SiO₂(0001) with 9.7 geminal silanols per nm²", "coverage": "5 exchanges in the cell, which is 3.5 per nm², or 5/7 for each (1×1) cell of the unreconstructed face", "series": "The coverage changes, through 1, 5, 9 and 14 in the cell.", "method": "Plane-wave PAW DFT in our DFT code, with a smooth cutoff centred on 570 eV, a Γ-centred 2×2 mesh, a dipole correction, and Gaussian smearing of 0.02 eV, extrapolated to zero. Slabs and gases were relaxed in r²SCAN+rVV10. RPBE, rev-vdW-DF2 and HSE06 are single points on the r²SCAN+rVV10 structures and lattice, and of those only rev-vdW-DF2 has dispersion. The cell keeps the untreated lattice, so a modified layer can be strained. Energies have no zero-point, thermal or spin–orbit terms, and none is a barrier. Each slab's energy had a search for lower electronic states, spin-polarised ones included (a lighter one in HSE06). Each gas is the lowest of a few shapes, in each functional's own lowest spin, which needn't be the measured ground state.", "starting_surface": "H₂₈O₈₄Si₃₅, over 143.6 Å². The slab was cut from the bulk crystal, with five planes of Si. Its lowest layers are held at the bulk's places, and their cut bonds are capped with OH. Its top was annealed with the learned potential PET-MAD-S 1.6, and r²SCAN+rVV10 then chose among several forms.", "search": "Basin hopping with short anneals, on the learned potentials PET-MAD-XS and PET-MAD-S (1.6), which have no spin, tried 4,465 structures, with the added atoms on the surface, in its bonds and beneath it. The lowest structures with other added elements were also tried here, first on a learned potential. The surface's own atoms could move, but none was added or lost beyond the exchange, which fixes only the net composition. A structure didn't count if a molecule had come off (but for a hydride that hydrogen bonds hold), if two like added atoms had bonded, if one lay among the held atoms, or if it stood over 6 Å above the starting top. DFT calculated 16 of them and relaxed 12, with PET-MAD-S choosing the optimiser's steps. The lowest in this cell needn't be the real surface's form, nor one that it can reach.", "known_errors": "This surface's values haven't been checked against measurements. On elemental metals, r²SCAN+rVV10 overbound 14 measured adatoms by a mean 12% of their bonds (0.41 eV), and RPBE erred by 5%. Against nine measured enthalpies of reactions among main-group gases, the bare electronic energies were off by a mean 2% (0.16 eV) in r²SCAN+rVV10, 8% in RPBE, 5% in rev-vdW-DF2 and 2% in HSE06. Against four of tungsten's fluorides, which also lack spin–orbit coupling, r²SCAN+rVV10 overbound by a mean 7% (0.9 eV). Removal energies haven't been checked against measurements, and aren't etch rates. They can jump by several eV between coverages, with how well the hole heals. Of about 1,600 whose remaining atoms another calculation also reached, a fifth were over 10% lower with the rest in its lowest known form. RPBE's removal energies can be far below the others'. In one test each on Si, TiN and HfO₂, relaxing the slabs in RPBE at its own volume raised them by 1, 5 and 19% (up to 0.65 eV), which closed under a fifth of that difference. A second search, twice as hard and from another seed, ended over 0.05 eV a cell above or below the first in 3 of 78 plain overlayers, and in 33 of 76 rebuilt layers. Those 33 differed by a median 3% of the mean reaction energy (0.04 eV), and four by over 10%. On the same structures and one k-point, VASP differed from our DFT code by a mean 0.7% in both 173 reaction energies (0.01 eV) and 100 removal energies (0.03 eV).", "lowest_structure_in_r²SCAN+rVV10": "The added atoms lie on the surface, and break none of its back bonds.", "reaction_energies_eV (negative is downhill)": [{"reaction": "OH(surface) + HCl(g) → Cl(surface) + H₂O(g)", "mean_from_the_starting_surface": {"r²SCAN+rVV10": 0.45, "RPBE": 0.48, "rev-vdW-DF2": 0.45, "HSE06": 0.48}, "methods_on_its_sign": "they agree", "mean_from_1_to_5_in_the_cell": {"r²SCAN+rVV10": 0.45, "RPBE": 0.48, "rev-vdW-DF2": 0.44, "HSE06": 0.48}}, {"reaction": "OH(surface) + 1/2 Cl₂(g) → Cl(surface) + 1/2 O₂(g) + 1/2 H₂(g)", "mean_from_the_starting_surface": {"r²SCAN+rVV10": 1.98, "RPBE": 1.94, "rev-vdW-DF2": 2.01, "HSE06": 2.12}, "methods_on_its_sign": "they agree"}], "taking_off_an_atom": {"about": "The energy to take one atom of the surface into the gas, alone or with ligands from within 5 Å. PET-MAD-S ranked up to 12 unlike atoms that have enough within that reach, mostly with only their own and the nearest others, and DFT relaxed what the easiest of those left behind. That had no further search, so each value is an upper bound on its reaction's energy in this cell. A lone atom was taken from a modified site. Bonds and moves are net changes, since a like atom can drop into the hole. Only these products were tried.", "from_this_surface": [{"leaves_as": "SiCl₄(g)", "its_unpaired_electrons_in_r²SCAN+rVV10": 0, "energy_eV": {"r²SCAN+rVV10": 8.02, "RPBE": 5.58, "rev-vdW-DF2": 7.38, "HSE06": 7.07}, "methods_on_the_sign": "they agree", "bonds_cut": {"Si–O": 3, "Si–Cl": 3}, "net_bonds_gained_by_the_rest": {"Si–O": 3}, "its_ligands": "It had 1 of its 4 ligands, and took 3 from other atoms.", "atoms_tried": 1, "largest_move_of_the_rest_Å": 1.97}]}, "the_modified_layer": {"about": "All in r²SCAN+rVV10, as means over each group. For the surface's own atoms, two numbers are the values before and after the modification. Bonds are judged by distance. A back bond joins two of the starting surface's atoms, other than H and terminal groups, and counts as broken once it's 25% longer or another atom has gone into it. ICOHP (more negative for a stronger covalent bond, and not a bond energy) and the bond order ICOBI come from our DFT code's own, still provisional projection, and compare only between bonds of the same elements. Bader's charges are left out where their basins are in doubt. Löwdin's depend on the projection, and show only trends.", "added_atoms": [{"atoms": "5 Cl, bonded to 1 Si", "height_over_those_Å": 1.44, "Bader_charge_e": -0.78, "Löwdin_charge_e": -0.22, "Cl–Si": {"length_Å": 2.027, "range_Å": [2.01, 2.06], "ICOHP_eV": -8.14, "ICOBI": 0.89}}], "lowest_and_highest_added_atom_over_the_starting_top_Å": [0.02, 0.77], "mean_distance_to_the_nearest_like_added_atom_Å": {"Cl": 3.24}, "the_surface's_atoms": [{"atoms": "5 Si, bonded to 1 Cl of the added atoms", "rise_Å": 0.0, "Bader_charge_e": [3.35, 3.29], "change_of_Löwdin_charge_e": -0.16, "back_bonds_an_atom": {"before": 2.0, "kept": 2.0}, "kept_back_bonds": {"to": "O", "length_Å": [1.62, 1.613], "ICOHP_eV": [-8.92, -8.86], "ICOBI": [0.742, 0.758]}}], "broken_back_bonds_in_the_cell": 0}, "levels_eV": {"about": "The edges are the highest filled and lowest empty levels on the mesh, from the vacuum over the top face. The whole slab's are often states of its untreated back. They are a thin slab's, which may be surface states, and aren't the bulk's ionisation energy or electron affinity.", "edges": {"r²SCAN+rVV10": {"before": {"whole_slab": [-8.36, -1.91]}, "after": {"whole_slab": [-8.11, -1.98]}}, "HSE06": {"before": {"whole_slab": [-9.29, -1.64]}, "after": {"whole_slab": [-8.81, -1.71]}}}, "rise_of_the_vacuum_level_over_the_held_atoms'_potential": {"r²SCAN+rVV10": 0.13, "RPBE": 0.14, "rev-vdW-DF2": 0.11, "HSE06": 0.12}}, "other_structures": {"others_that_r²SCAN+rVV10_relaxed_to_within_0.01_to_0.2_eV_a_cell": 6, "some_with_other_sites_or_bonds (which needn't be the next lowest)": [{"r²SCAN+rVV10_energy_above_this_one_eV_a_cell": 0.39, "added_atoms": "5 Cl bonded to 1 Si. Broken bonds of the surface's own: 1."}]}, "structure": {"about": "Relaxed in r²SCAN+rVV10, in Cartesian Å, and without its 77 deepest atoms.", "cell": [[12.878, 0.0, 0.0], [-6.439, 11.153, 0.0], [0.0, 0.0, 29.0]], "added": ["Cl 10.01 1.04 12.06", "Cl -0.15 9.00 12.04", "Cl 0.78 4.74 11.89", "Cl 6.61 0.95 11.32", "Cl 10.28 4.10 11.31"], "others": ["H 4.24 3.25 11.30", "H 7.82 6.39 11.29", "O 8.77 6.64 11.27", "O 4.44 8.10 11.27", "O 1.64 0.17 11.26", "H -5.75 11.12 11.24", "O 5.17 3.53 11.23", "H 3.48 7.95 11.19", "H 5.63 5.12 11.19", "H 1.43 6.64 11.18", "H -3.76 8.28 11.15", "H 2.07 1.73 11.08", "H 4.99 9.69 11.01", "O 6.08 5.97 10.96", "O -3.29 9.10 10.90", "O 2.49 2.59 10.80", "O 1.79 7.35 10.62", "O 5.41 10.48 10.61", "Si 10.93 0.62 10.30", "Si 0.81 8.61 10.30", "Si -3.19 5.73 10.29", "Si 1.70 3.88 10.26", "Si 6.05 2.56 10.26", "Si -3.92 10.39 10.23", "Si 5.33 7.20 10.23", "O -0.87 1.73 9.82", "O 1.86 9.72 9.81", "O -1.86 6.50 9.80", "O 7.37 3.34 9.76", "O 3.77 0.12 9.73", "O 2.85 4.86 9.72", "O 6.57 8.08 9.70", "O -0.27 8.43 9.11", "O 9.84 0.51 9.11", "O 0.60 3.70 9.10", "O 4.36 6.83 8.98", "O 8.84 5.34 8.97", "O 5.18 2.18 8.96", "O -4.88 10.13 8.94", "Si -1.35 7.37 8.53", "Si -0.45 2.60 8.53", "Si 2.34 10.58 8.53", "Si 7.82 4.20 8.47", "Si 4.17 1.02 8.46", "Si 3.26 5.78 8.46", "Si 6.96 9.01 8.44", "O -1.73 3.30 7.86", "O 7.50 0.13 7.84", "O -2.61 8.09 7.83", "O 1.97 6.49 7.82", "O 6.52 4.88 7.81", "O 2.86 1.70 7.81", "O 5.65 9.67 7.79", "O -0.62 6.46 7.42", "O 3.06 9.66 7.41", "O 0.28 1.70 7.39", "O 8.56 3.28 7.37", "O 4.91 0.13 7.33", "O 7.67 8.09 7.31", "O 3.93 4.87 7.30"]}, "run_times": ["r²SCAN+rVV10 relaxation of the starting surface in our DFT code, with other functionals' single points (147 atoms): 411 s on 16 vCPUs (AMD EPYC).", "r²SCAN+rVV10 relaxations of a gas in our DFT code, with other functionals' single points, 6 runs (2 to 5 atoms): 29 to 800 s each on 8 vCPUs (AMD EPYC).", "relaxations with the treatment undone, on the learned potential PET-MAD-S (1.6): 452 s on 16 vCPUs (AMD EPYC 9755).", "HSE06 single points in our DFT code, from r²SCAN+rVV10's states, 2 runs (142 to 147 atoms): 38 to 54 s each on one H200.", "basin hopping on the learned potentials PET-MAD-XS and PET-MAD-S (1.6), 2 runs (142 atoms): 2,876 to 3,061 s each on 16 vCPUs (AMD EPYC).", "r²SCAN+rVV10 relaxations of a coverage's candidates in our DFT code, with other functionals' single points (142 atoms): 2,167 s on 16 vCPUs (AMD EPYC).", "relaxations with a learned potential, and not DFT (142 atoms): 1 s on one shared H100.", "r²SCAN+rVV10 relaxations of the surfaces that products leave behind, in our DFT code, with other functionals' single points (137 atoms): 713 s on 16 vCPUs (AMD EPYC)."]}